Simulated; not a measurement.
{"formula": "Cs2AgAlAs2", "space_group": "Ibam", "property": "Bader charges", "method": {"name": "r²SCAN+rVV10, with Bader's analysis of the density", "program": "our DFT code", "known_error": "In our tests on over 100 crystals, our DFT code's and VASP's mean charges of an element differed by 0.01 e in the median, and by about 0.3 e at most, in perchlorates, where our DFT code's match a calculation with all the electrons."}, "notes": ["A Bader charge is not an oxidation state: in a salt it's usually smaller, and in an alloy it also counts how the atoms share the space.", "Our own script averages the atoms' charges, and gives any maximum of the density on a bond between two like atoms of a non-metal or metalloid to those atoms.", "The remaining notes are on the crystal's structure and ground state.", "The gap in r²SCAN+rVV10 is typically 20 to 30% too narrow, by our tests."], "caution": "The crystal's structure or ground state is in some doubt; see the notes after the results.", "structure": {"cell": {"a": 6.411, "b": 17.03, "c": 6.278}, "sites": [["Cs", "8j", 0.2157, 0.1757, 0], ["Ag", "4a", 0, 0, 0.25], ["Al", "4b", 0.5, 0, 0.25], ["As", "8j", 0.2115, 0.4156, 0]], "relaxed_in": "r²SCAN+rVV10", "starting_structure": "a calculated one from the Alexandria database"}, "values": {"mean_charges_e": {"Cs": 0.68, "Ag": 0.06, "Al": 1.98, "As": -1.7}, "mean_basin_volumes_Å3": {"Cs": 36.3, "Ag": 21.2, "Al": 7.6, "As": 35.0}}, "ground_state": {"method": "r²SCAN+rVV10", "program": "our DFT code", "energy_above_hull_meV_per_atom": 35, "magnetic_order": "none"}, "notes_on_the_results": {"notes": ["The remaining notes are on the crystal's structure and ground state.", "The crystal's strongest bonds, judged by their lengths, formed layers before its relaxation, and now form a three-dimensional network."]}, "run_times": {"this_property": ["Our DFT code, r²SCAN+rVV10 single point with Bader charges (12 atoms, 120 k-points): 51 s on 4 vCPUs (Intel Xeon)."]}}